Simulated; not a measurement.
{"formula": "Sr2RhAs2", "space_group": "C2/m", "property": "orbital make-up of the electronic states", "method": {"name": "r²SCAN+rVV10, with Löwdin's projections of the states", "program": "our DFT code", "known_error": "In our tests on 61 crystals, our DFT code and VASP agreed within 0.05 eV on a centre and 1 point on a share nine times in ten, but another choice of orbitals often changes a share by 10 to 60% of itself, and typically moves a centre by 0.1 eV, or by 0.3 for an early metal's d and 0.7 for a metal's p."}, "notes": ["Our DFT code projects the states on free atoms' orbitals, made orthogonal by Löwdin's method, and our own script averages over energy, so counts and shares are approximate.", "A shell's centre is the mean energy of the middle 80% of its filled states, over all its element's atoms, and its marks are the means around their 10% and 90% points. Its count includes its share of the bonds, so a formally empty shell has one too.", "Energies are from the Fermi level, and states are counted down to −12 eV, or −17 for As 4s and As 4p. A shell may have gaps between its marks, so its centre is a mean and needn't be a level. Weight in a distant band can pull a mark far out, and the centre too.", "Densities of states are of both spins, and are converged to about 5%, except beside narrow peaks and in dips. Those at the Fermi level are averaged over about 0.1 eV, so beside a steep edge they take in its tail.", "The rest of the states lies in shells that aren't named, such as most elements' outer s, or in no orbital, as between the atoms. Most metals' empty p shells aren't projected on, so their neighbours' counts and shares take in part of that weight.", "The empty d shell of Sr is projected on for the shares, and not for the counts.", "The d shell of Sr is wide enough to take in part of the neighbours' states, so its weight at the Fermi level can be too high."], "values": {"filled_shells": {"Rh 4d": {"electrons_per_atom": 8.5, "centre_eV": -2.55, "lower_mark_eV": -4.4, "upper_mark_eV": -0.8}, "As 4s": {"electrons_per_atom": 1.7, "centre_eV": -10.71, "lower_mark_eV": -11.8, "upper_mark_eV": -8.0}, "As 4p": {"electrons_per_atom": 4.2, "centre_eV": -2.64, "lower_mark_eV": -4.7, "upper_mark_eV": -0.6}}, "states_at_the_fermi_level_per_eV_per_atom": 0.53, "mean_states_per_eV_per_atom_in_ranges_from_the_fermi_level": {"−1.5 to 0 eV": 0.7, "−0.3 to 0 eV": 0.53, "0 to 0.3 eV": 0.47, "0 to 1.5 eV": 0.38}, "shares_at_the_fermi_level_percent": {"As 4p": 36, "Rh 4d": 33, "Sr 4d": 23, "As 4s": 2, "the rest": 7}, "states_at_the_fermi_level_per_eV_per_atom_of_its_element": {"Sr 4d": 0.3, "Rh 4d": 0.87, "As 4s": 0.022, "As 4p": 0.47}}, "structure": {"cell": {"a": 11.549, "b": 4.267, "c": 11.529, "beta": 120.04}, "sites": [["Sr", "4i", 0.0105, 0, 0.1551], ["Sr", "4i", 0.1666, 0, 0.6052], ["Rh", "4i", 0.2962, 0, 0.1434], ["As", "4i", 0.3145, 0, 0.9295], ["As", "4i", 0.4745, 0, 0.6479]], "relaxed_in": "r²SCAN+rVV10", "starting_structure": "a calculated one from the Alexandria database"}, "ground_state": {"method": "r²SCAN+rVV10", "program": "our DFT code", "energy_above_hull_meV_per_atom": 106, "magnetic_order": "none"}, "notes_on_the_results": {"notes": ["Within 1.5 eV of the Fermi level the density of states, per eV and atom and averaged over about 0.1 eV, is highest (0.94) at the lower end of that range. Within 1.5 eV of the Fermi level it is lowest (0.17) at +1.45 eV."]}, "run_times": {"this_property": ["Our DFT code, r²SCAN+rVV10 single point with density of states, 2 runs (10 atoms, 9×9×9 k-mesh, 17×17×17 k-mesh for the density of states): 3.5 to 4.1 min each on 16 vCPUs (Intel Xeon).", "Of these, the runs added for the analysis of the shells (methods run: r²SCAN+rVV10) used 66 vCPU-minutes.", "Of these, the runs added for the analysis of the Fermi level (methods run: r²SCAN+rVV10) used 56 vCPU-minutes.", "A calculation may also rest on runs that weren't added for it."]}}